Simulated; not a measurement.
{"series": "A molecule breaks one of a surface atom's bonds (the proton's relay: none; the surface: α-cristobalite SiO₂(101) with 4.9 single silanols per nm²; the site: 1; the bond: to *CH₂ (a back bond); the atom's end groups: F₃; the atom's bonds to the solid: 1; the added atom: Si through CH₂)", "what_changes": "the etchant", "about": "These values are gathered from the members' own records, and the series may have further members that aren't given here. A pair of members is compared in the methods that have both. The methods disagree on it if two put it in opposite orders, each by more than any stated margin, and it's otherwise too close to tell if one is within that margin. Signs are counted likewise. A percentage is null where the mean size is within the margin. Agreement between methods doesn't show that they're right.", "quantities": [{"quantity": "the barrier from the lowest earlier minimum on the surface to the saddle, in eV", "methods_and_checks": ["Plane-wave PAW DFT on slabs in VASP 6.6.1, with no zero-point terms. A learned potential proposed the structures, r²SCAN+rVV10 converged them, and any other method is a single point on those. Where 17 saddles from the same search were set against experiments, mostly for small molecules on silicon and metals, r²SCAN+rVV10's energy from the gas was off by 0.38 eV on average (70% of their mean size), and too low in 16. Against seven measured activation energies of eliminations from silanes, halodisilanes and germanes in the gas, r²SCAN+rVV10 with zero-point terms was off by 0.18 eV on average (8%), and missed our mark on the changes between like reactions (0.28 eV off, or about 100% of their mean size). On those molecules ωB97M-V (7%) and CCSD(T) (5%) met our marks. The highest step of one atom's removal didn't predict the measured activation energies of eight whole etches of Si and SiO₂, and missed our mark. Three of those, all by halogens or their atoms, had a stage for which no path to a stable product was found, and the other five were off by 0.8 eV on average (about 80%). These checks, and any counts of repeated searches, are from calculations in our DFT code, another code. The quickest 26 of 28 steps that were searched afresh in both codes had the same sort of outcome, though in one a search found only a part of the path. Their r²SCAN+rVV10 barriers and other energies differed by a mean 0.018 eV (under 2%), and by at most 0.05 eV but for two reaction energies (0.13 and 0.28 eV), whose searches probably found different products. The other 2 weren't compared. RPBE has no dispersion term, so can put a state that dispersion binds, as it does a large adsorbed molecule, far too high. The methods' agreement is therefore also counted without it. A value “on a cluster” is a hybrid's on the slab, corrected to the named method on a cluster that is cut from it, and so isn't independent of that hybrid's."], "members": [{"member": "HCl", "r²SCAN+rVV10": 2.03, "CCSD(T) on a cluster": 2.44, "HSE06-D3(BJ)": 2.18, "rev-vdW-DF2": 2.05, "RPBE": 2.25, "ωB97M-V on a cluster": 2.31}, {"member": "HF", "r²SCAN+rVV10": 1.98, "CCSD(T) on a cluster": 2.33, "HSE06-D3(BJ)": 2.15, "rev-vdW-DF2": 2.01, "RPBE": 2.17, "ωB97M-V on a cluster": 2.2}, {"member": "H₂O", "note": "Its own record lists a doubt.", "r²SCAN+rVV10": 2.1, "HSE06-D3(BJ)": 2.26, "rev-vdW-DF2": 2.11, "RPBE": 2.36}], "agreement": {"margin": 0.03, "all methods but CCSD(T) on a cluster and RPBE and ωB97M-V on a cluster": {"on_each_member's_sign": {"agree": 3, "disagree": 0}, "on_each_pair's_order": {"agree": 2, "disagree": 0, "too_close_to_tell": 1}}, "all methods": {"on_each_member's_sign": {"agree": 3, "disagree": 0}, "on_each_pair's_order": {"agree": 2, "disagree": 0, "too_close_to_tell": 1}}, "HSE06-D3(BJ) against r²SCAN+rVV10": {"on_each_member's_sign": {"agree": 3, "disagree": 0}, "on_each_pair's_order": {"agree": 2, "disagree": 0, "too_close_to_tell": 1}, "mean_difference": 0.16, "mean_absolute_difference_as_percent_of_the_mean_size": 7.9, "mean_absolute_difference_in_changes_between_members_as_percent_of_their_mean_size": 16.7}, "rev-vdW-DF2 against r²SCAN+rVV10": {"on_each_member's_sign": {"agree": 3, "disagree": 0}, "on_each_pair's_order": {"agree": 3, "disagree": 0}, "mean_difference": 0.02, "mean_absolute_difference_as_percent_of_the_mean_size": 1.0, "mean_absolute_difference_in_changes_between_members_as_percent_of_their_mean_size": 16.7}, "RPBE against r²SCAN+rVV10": {"on_each_member's_sign": {"agree": 3, "disagree": 0}, "on_each_pair's_order": {"agree": 3, "disagree": 0}, "mean_difference": 0.223, "mean_absolute_difference_as_percent_of_the_mean_size": 11.0, "mean_absolute_difference_in_changes_between_members_as_percent_of_their_mean_size": 58.3}, "CCSD(T) on a cluster against r²SCAN+rVV10": {"on_each_member's_sign": {"agree": 2, "disagree": 0}, "on_each_pair's_order": {"agree": 1, "disagree": 0}, "mean_difference": 0.38, "mean_absolute_difference_as_percent_of_the_mean_size": 19.0, "mean_absolute_difference_in_changes_between_members_as_percent_of_their_mean_size": 120.0}, "ωB97M-V on a cluster against r²SCAN+rVV10": {"on_each_member's_sign": {"agree": 2, "disagree": 0}, "on_each_pair's_order": {"agree": 1, "disagree": 0}, "mean_difference": 0.25, "mean_absolute_difference_as_percent_of_the_mean_size": 12.5, "mean_absolute_difference_in_changes_between_members_as_percent_of_their_mean_size": 120.0}}}, {"quantity": "the largest rise on the whole way from the reactants to the products, any desorption included, in eV", "methods_and_checks": ["Plane-wave PAW DFT on slabs in VASP 6.6.1, with no zero-point terms. A learned potential proposed the structures, r²SCAN+rVV10 converged them, and any other method is a single point on those. Where 17 saddles from the same search were set against experiments, mostly for small molecules on silicon and metals, r²SCAN+rVV10's energy from the gas was off by 0.38 eV on average (70% of their mean size), and too low in 16. Against seven measured activation energies of eliminations from silanes, halodisilanes and germanes in the gas, r²SCAN+rVV10 with zero-point terms was off by 0.18 eV on average (8%), and missed our mark on the changes between like reactions (0.28 eV off, or about 100% of their mean size). On those molecules ωB97M-V (7%) and CCSD(T) (5%) met our marks. The highest step of one atom's removal didn't predict the measured activation energies of eight whole etches of Si and SiO₂, and missed our mark. Three of those, all by halogens or their atoms, had a stage for which no path to a stable product was found, and the other five were off by 0.8 eV on average (about 80%). These checks, and any counts of repeated searches, are from calculations in our DFT code, another code. The quickest 26 of 28 steps that were searched afresh in both codes had the same sort of outcome, though in one a search found only a part of the path. Their r²SCAN+rVV10 barriers and other energies differed by a mean 0.018 eV (under 2%), and by at most 0.05 eV but for two reaction energies (0.13 and 0.28 eV), whose searches probably found different products. The other 2 weren't compared. RPBE has no dispersion term, so can put a state that dispersion binds, as it does a large adsorbed molecule, far too high. The methods' agreement is therefore also counted without it. A value “on a cluster” is a hybrid's on the slab, corrected to the named method on a cluster that is cut from it, and so isn't independent of that hybrid's."], "members": [{"member": "HCl", "r²SCAN+rVV10": 2.03, "CCSD(T) on a cluster": 2.44, "HSE06-D3(BJ)": 2.18, "rev-vdW-DF2": 2.05, "RPBE": 2.25, "ωB97M-V on a cluster": 2.31}, {"member": "HF", "r²SCAN+rVV10": 1.98, "CCSD(T) on a cluster": 2.33, "HSE06-D3(BJ)": 2.15, "rev-vdW-DF2": 2.01, "RPBE": 2.17, "ωB97M-V on a cluster": 2.2}, {"member": "H₂O", "note": "Its own record lists a doubt.", "r²SCAN+rVV10": 2.1, "HSE06-D3(BJ)": 2.26, "rev-vdW-DF2": 2.11, "RPBE": 2.36}], "agreement": {"margin": 0.03, "all methods but CCSD(T) on a cluster and RPBE and ωB97M-V on a cluster": {"on_each_member's_sign": {"agree": 3, "disagree": 0}, "on_each_pair's_order": {"agree": 2, "disagree": 0, "too_close_to_tell": 1}}, "all methods": {"on_each_member's_sign": {"agree": 3, "disagree": 0}, "on_each_pair's_order": {"agree": 2, "disagree": 0, "too_close_to_tell": 1}}, "HSE06-D3(BJ) against r²SCAN+rVV10": {"on_each_member's_sign": {"agree": 3, "disagree": 0}, "on_each_pair's_order": {"agree": 2, "disagree": 0, "too_close_to_tell": 1}, "mean_difference": 0.16, "mean_absolute_difference_as_percent_of_the_mean_size": 7.9, "mean_absolute_difference_in_changes_between_members_as_percent_of_their_mean_size": 16.7}, "rev-vdW-DF2 against r²SCAN+rVV10": {"on_each_member's_sign": {"agree": 3, "disagree": 0}, "on_each_pair's_order": {"agree": 3, "disagree": 0}, "mean_difference": 0.02, "mean_absolute_difference_as_percent_of_the_mean_size": 1.0, "mean_absolute_difference_in_changes_between_members_as_percent_of_their_mean_size": 16.7}, "RPBE against r²SCAN+rVV10": {"on_each_member's_sign": {"agree": 3, "disagree": 0}, "on_each_pair's_order": {"agree": 3, "disagree": 0}, "mean_difference": 0.223, "mean_absolute_difference_as_percent_of_the_mean_size": 11.0, "mean_absolute_difference_in_changes_between_members_as_percent_of_their_mean_size": 58.3}, "CCSD(T) on a cluster against r²SCAN+rVV10": {"on_each_member's_sign": {"agree": 2, "disagree": 0}, "on_each_pair's_order": {"agree": 1, "disagree": 0}, "mean_difference": 0.38, "mean_absolute_difference_as_percent_of_the_mean_size": 19.0, "mean_absolute_difference_in_changes_between_members_as_percent_of_their_mean_size": 120.0}, "ωB97M-V on a cluster against r²SCAN+rVV10": {"on_each_member's_sign": {"agree": 2, "disagree": 0}, "on_each_pair's_order": {"agree": 1, "disagree": 0}, "mean_difference": 0.25, "mean_absolute_difference_as_percent_of_the_mean_size": 12.5, "mean_absolute_difference_in_changes_between_members_as_percent_of_their_mean_size": 120.0}}}, {"quantity": "the saddle's energy from the gas, in eV", "methods_and_checks": ["Plane-wave PAW DFT on slabs in VASP 6.6.1, with no zero-point terms. A learned potential proposed the structures, r²SCAN+rVV10 converged them, and any other method is a single point on those. Where 17 saddles from the same search were set against experiments, mostly for small molecules on silicon and metals, r²SCAN+rVV10's energy from the gas was off by 0.38 eV on average (70% of their mean size), and too low in 16. Against seven measured activation energies of eliminations from silanes, halodisilanes and germanes in the gas, r²SCAN+rVV10 with zero-point terms was off by 0.18 eV on average (8%), and missed our mark on the changes between like reactions (0.28 eV off, or about 100% of their mean size). On those molecules ωB97M-V (7%) and CCSD(T) (5%) met our marks. The highest step of one atom's removal didn't predict the measured activation energies of eight whole etches of Si and SiO₂, and missed our mark. Three of those, all by halogens or their atoms, had a stage for which no path to a stable product was found, and the other five were off by 0.8 eV on average (about 80%). These checks, and any counts of repeated searches, are from calculations in our DFT code, another code. The quickest 26 of 28 steps that were searched afresh in both codes had the same sort of outcome, though in one a search found only a part of the path. Their r²SCAN+rVV10 barriers and other energies differed by a mean 0.018 eV (under 2%), and by at most 0.05 eV but for two reaction energies (0.13 and 0.28 eV), whose searches probably found different products. The other 2 weren't compared. RPBE has no dispersion term, so can put a state that dispersion binds, as it does a large adsorbed molecule, far too high. The methods' agreement is therefore also counted without it. A value “on a cluster” is a hybrid's on the slab, corrected to the named method on a cluster that is cut from it, and so isn't independent of that hybrid's."], "members": [{"member": "HCl", "r²SCAN+rVV10": 1.59, "CCSD(T) on a cluster": 1.99, "HSE06-D3(BJ)": 1.71, "rev-vdW-DF2": 1.62, "RPBE": 2.09, "ωB97M-V on a cluster": 1.86}, {"member": "HF", "r²SCAN+rVV10": 1.22, "CCSD(T) on a cluster": 1.6, "HSE06-D3(BJ)": 1.42, "rev-vdW-DF2": 1.28, "RPBE": 1.68, "ωB97M-V on a cluster": 1.46}, {"member": "H₂O", "note": "Its own record lists a doubt.", "r²SCAN+rVV10": 1.35, "CCSD(T) on a cluster": 1.7, "HSE06-D3(BJ)": 1.51, "rev-vdW-DF2": 1.39, "RPBE": 1.89, "ωB97M-V on a cluster": 1.58}], "agreement": {"margin": 0.03, "all methods but CCSD(T) on a cluster and RPBE and ωB97M-V on a cluster": {"on_each_member's_sign": {"agree": 3, "disagree": 0}, "on_each_pair's_order": {"agree": 3, "disagree": 0}}, "all methods": {"on_each_member's_sign": {"agree": 3, "disagree": 0}, "on_each_pair's_order": {"agree": 3, "disagree": 0}}, "HSE06-D3(BJ) against r²SCAN+rVV10": {"on_each_member's_sign": {"agree": 3, "disagree": 0}, "on_each_pair's_order": {"agree": 3, "disagree": 0}, "mean_difference": 0.16, "mean_absolute_difference_as_percent_of_the_mean_size": 11.5, "mean_absolute_difference_in_changes_between_members_as_percent_of_their_mean_size": 21.6}, "rev-vdW-DF2 against r²SCAN+rVV10": {"on_each_member's_sign": {"agree": 3, "disagree": 0}, "on_each_pair's_order": {"agree": 3, "disagree": 0}, "mean_difference": 0.0433, "mean_absolute_difference_as_percent_of_the_mean_size": 3.1, "mean_absolute_difference_in_changes_between_members_as_percent_of_their_mean_size": 8.1}, "CCSD(T) on a cluster against r²SCAN+rVV10": {"on_each_member's_sign": {"agree": 3, "disagree": 0}, "on_each_pair's_order": {"agree": 3, "disagree": 0}, "mean_difference": 0.377, "mean_absolute_difference_as_percent_of_the_mean_size": 27.2, "mean_absolute_difference_in_changes_between_members_as_percent_of_their_mean_size": 13.5}, "RPBE against r²SCAN+rVV10": {"on_each_member's_sign": {"agree": 3, "disagree": 0}, "on_each_pair's_order": {"agree": 3, "disagree": 0}, "mean_difference": 0.5, "mean_absolute_difference_as_percent_of_the_mean_size": 36.1, "mean_absolute_difference_in_changes_between_members_as_percent_of_their_mean_size": 21.6}, "ωB97M-V on a cluster against r²SCAN+rVV10": {"on_each_member's_sign": {"agree": 3, "disagree": 0}, "on_each_pair's_order": {"agree": 3, "disagree": 0}, "mean_difference": 0.247, "mean_absolute_difference_as_percent_of_the_mean_size": 17.8, "mean_absolute_difference_in_changes_between_members_as_percent_of_their_mean_size": 10.8}}}, {"quantity": "the adsorption energy, in eV", "methods_and_checks": ["Plane-wave PAW DFT on slabs in VASP 6.6.1, with no zero-point terms. A learned potential proposed the structures, r²SCAN+rVV10 converged them, and any other method is a single point on those. Where 17 saddles from the same search were set against experiments, mostly for small molecules on silicon and metals, r²SCAN+rVV10's energy from the gas was off by 0.38 eV on average (70% of their mean size), and too low in 16. Against seven measured activation energies of eliminations from silanes, halodisilanes and germanes in the gas, r²SCAN+rVV10 with zero-point terms was off by 0.18 eV on average (8%), and missed our mark on the changes between like reactions (0.28 eV off, or about 100% of their mean size). On those molecules ωB97M-V (7%) and CCSD(T) (5%) met our marks. The highest step of one atom's removal didn't predict the measured activation energies of eight whole etches of Si and SiO₂, and missed our mark. Three of those, all by halogens or their atoms, had a stage for which no path to a stable product was found, and the other five were off by 0.8 eV on average (about 80%). These checks, and any counts of repeated searches, are from calculations in our DFT code, another code. The quickest 26 of 28 steps that were searched afresh in both codes had the same sort of outcome, though in one a search found only a part of the path. Their r²SCAN+rVV10 barriers and other energies differed by a mean 0.018 eV (under 2%), and by at most 0.05 eV but for two reaction energies (0.13 and 0.28 eV), whose searches probably found different products. The other 2 weren't compared. RPBE has no dispersion term, so can put a state that dispersion binds, as it does a large adsorbed molecule, far too high. The methods' agreement is therefore also counted without it. A value “on a cluster” is a hybrid's on the slab, corrected to the named method on a cluster that is cut from it, and so isn't independent of that hybrid's."], "members": [{"member": "HCl", "r²SCAN+rVV10": -0.44, "CCSD(T) on a cluster": -0.45, "HSE06-D3(BJ)": -0.47, "rev-vdW-DF2": -0.43, "RPBE": -0.16, "ωB97M-V on a cluster": -0.45}, {"member": "HF", "r²SCAN+rVV10": -0.77, "CCSD(T) on a cluster": -0.73, "HSE06-D3(BJ)": -0.74, "rev-vdW-DF2": -0.72, "RPBE": -0.49, "ωB97M-V on a cluster": -0.74}, {"member": "H₂O", "note": "Its own record lists a doubt.", "r²SCAN+rVV10": -0.75, "HSE06-D3(BJ)": -0.75, "rev-vdW-DF2": -0.72, "RPBE": -0.47}], "agreement": {"margin": 0.03, "all methods but CCSD(T) on a cluster and RPBE and ωB97M-V on a cluster": {"on_each_member's_sign": {"agree": 3, "disagree": 0}, "on_each_pair's_order": {"agree": 2, "disagree": 0, "too_close_to_tell": 1}}, "all methods": {"on_each_member's_sign": {"agree": 3, "disagree": 0}, "on_each_pair's_order": {"agree": 2, "disagree": 0, "too_close_to_tell": 1}}, "HSE06-D3(BJ) against r²SCAN+rVV10": {"on_each_member's_sign": {"agree": 3, "disagree": 0}, "on_each_pair's_order": {"agree": 2, "disagree": 0, "too_close_to_tell": 1}, "mean_difference": 0.0, "mean_absolute_difference_as_percent_of_the_mean_size": 3.1, "mean_absolute_difference_in_changes_between_members_as_percent_of_their_mean_size": 18.2}, "rev-vdW-DF2 against r²SCAN+rVV10": {"on_each_member's_sign": {"agree": 3, "disagree": 0}, "on_each_pair's_order": {"agree": 2, "disagree": 0, "too_close_to_tell": 1}, "mean_difference": 0.03, "mean_absolute_difference_as_percent_of_the_mean_size": 4.6, "mean_absolute_difference_in_changes_between_members_as_percent_of_their_mean_size": 12.1}, "RPBE against r²SCAN+rVV10": {"on_each_member's_sign": {"agree": 3, "disagree": 0}, "on_each_pair's_order": {"agree": 2, "disagree": 0, "too_close_to_tell": 1}, "mean_difference": 0.28, "mean_absolute_difference_as_percent_of_the_mean_size": 42.9, "mean_absolute_difference_in_changes_between_members_as_percent_of_their_mean_size": 0.0}, "CCSD(T) on a cluster against r²SCAN+rVV10": {"on_each_member's_sign": {"agree": 2, "disagree": 0}, "on_each_pair's_order": {"agree": 1, "disagree": 0}, "mean_difference": 0.015, "mean_absolute_difference_as_percent_of_the_mean_size": 4.1, "mean_absolute_difference_in_changes_between_members_as_percent_of_their_mean_size": 15.2}, "ωB97M-V on a cluster against r²SCAN+rVV10": {"on_each_member's_sign": {"agree": 2, "disagree": 0}, "on_each_pair's_order": {"agree": 1, "disagree": 0}, "mean_difference": 0.01, "mean_absolute_difference_as_percent_of_the_mean_size": 3.3, "mean_absolute_difference_in_changes_between_members_as_percent_of_their_mean_size": 12.1}}}, {"quantity": "the reaction energy, in eV", "methods_and_checks": ["Plane-wave PAW DFT on slabs in VASP 6.6.1, with no zero-point terms. A learned potential proposed the structures, r²SCAN+rVV10 converged them, and any other method is a single point on those. Where 17 saddles from the same search were set against experiments, mostly for small molecules on silicon and metals, r²SCAN+rVV10's energy from the gas was off by 0.38 eV on average (70% of their mean size), and too low in 16. Against seven measured activation energies of eliminations from silanes, halodisilanes and germanes in the gas, r²SCAN+rVV10 with zero-point terms was off by 0.18 eV on average (8%), and missed our mark on the changes between like reactions (0.28 eV off, or about 100% of their mean size). On those molecules ωB97M-V (7%) and CCSD(T) (5%) met our marks. The highest step of one atom's removal didn't predict the measured activation energies of eight whole etches of Si and SiO₂, and missed our mark. Three of those, all by halogens or their atoms, had a stage for which no path to a stable product was found, and the other five were off by 0.8 eV on average (about 80%). These checks, and any counts of repeated searches, are from calculations in our DFT code, another code. The quickest 26 of 28 steps that were searched afresh in both codes had the same sort of outcome, though in one a search found only a part of the path. Their r²SCAN+rVV10 barriers and other energies differed by a mean 0.018 eV (under 2%), and by at most 0.05 eV but for two reaction energies (0.13 and 0.28 eV), whose searches probably found different products. The other 2 weren't compared. RPBE has no dispersion term, so can put a state that dispersion binds, as it does a large adsorbed molecule, far too high. The methods' agreement is therefore also counted without it. A value “on a cluster” is a hybrid's on the slab, corrected to the named method on a cluster that is cut from it, and so isn't independent of that hybrid's."], "members": [{"member": "HCl", "r²SCAN+rVV10": -0.52, "CCSD(T) on a cluster": -0.48, "HSE06-D3(BJ)": -0.45, "rev-vdW-DF2": -0.51, "RPBE": -0.79, "ωB97M-V on a cluster": -0.47}, {"member": "HF", "r²SCAN+rVV10": -1.07, "CCSD(T) on a cluster": -1.08, "HSE06-D3(BJ)": -0.93, "rev-vdW-DF2": -1.0, "RPBE": -1.28, "ωB97M-V on a cluster": -1.0}, {"member": "H₂O", "note": "Its own record lists a doubt. It's to the lowest product found. The path's own is -0.66 eV in r²SCAN+rVV10.", "r²SCAN+rVV10": -0.72, "HSE06-D3(BJ)": -0.63, "rev-vdW-DF2": -0.68, "RPBE": -0.92}], "agreement": {"margin": 0.03, "all methods but CCSD(T) on a cluster and RPBE and ωB97M-V on a cluster": {"on_each_member's_sign": {"agree": 3, "disagree": 0}, "on_each_pair's_order": {"agree": 3, "disagree": 0}}, "all methods": {"on_each_member's_sign": {"agree": 3, "disagree": 0}, "on_each_pair's_order": {"agree": 3, "disagree": 0}}, "HSE06-D3(BJ) against r²SCAN+rVV10": {"on_each_member's_sign": {"agree": 3, "disagree": 0}, "on_each_pair's_order": {"agree": 3, "disagree": 0}, "mean_difference": 0.1, "mean_absolute_difference_as_percent_of_the_mean_size": 13.0, "mean_absolute_difference_in_changes_between_members_as_percent_of_their_mean_size": 12.7}, "rev-vdW-DF2 against r²SCAN+rVV10": {"on_each_member's_sign": {"agree": 3, "disagree": 0}, "on_each_pair's_order": {"agree": 3, "disagree": 0}, "mean_difference": 0.04, "mean_absolute_difference_as_percent_of_the_mean_size": 5.2, "mean_absolute_difference_in_changes_between_members_as_percent_of_their_mean_size": 10.9}, "RPBE against r²SCAN+rVV10": {"on_each_member's_sign": {"agree": 3, "disagree": 0}, "on_each_pair's_order": {"agree": 3, "disagree": 0}, "mean_difference": -0.227, "mean_absolute_difference_as_percent_of_the_mean_size": 29.4, "mean_absolute_difference_in_changes_between_members_as_percent_of_their_mean_size": 12.7}, "CCSD(T) on a cluster against r²SCAN+rVV10": {"on_each_member's_sign": {"agree": 2, "disagree": 0}, "on_each_pair's_order": {"agree": 1, "disagree": 0}, "mean_difference": 0.015, "mean_absolute_difference_as_percent_of_the_mean_size": 3.1, "mean_absolute_difference_in_changes_between_members_as_percent_of_their_mean_size": 9.1}, "ωB97M-V on a cluster against r²SCAN+rVV10": {"on_each_member's_sign": {"agree": 2, "disagree": 0}, "on_each_pair's_order": {"agree": 1, "disagree": 0}, "mean_difference": 0.06, "mean_absolute_difference_as_percent_of_the_mean_size": 7.5, "mean_absolute_difference_in_changes_between_members_as_percent_of_their_mean_size": 3.6}}}]}